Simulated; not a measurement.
{"material": "Ga(010) on NbN(001) (rock salt structure)", "family": "metal films on conducting carbides and nitrides", "design": {"metal": "Ga(010)", "substrate": "NbN(001)"}, "interface": "Ga(010) on NbN(001) (rock salt structure)", "metal_structure": "α-gallium", "model": "A clean film on a clean face, at 0 K. It is strained to a common cell with at least six of its atoms to a layer, and never to a smaller one or a multiple of that, even where the two lattices match, so it usually meets the face at many different sites. The work of adhesion is the work to part them, or twice the metal's surface energy if that is less. The contact angle follows from it by the Young–Dupré equation.", "method": "r²SCAN+rVV10 with PAW at 450 eV, in the DFT code. The learned potential PET-MAD searched for the face's reconstruction and the film's placing, and DFT relaxed the lowest that it found, with the ceramic's lower half held and the film's outer layers rigid. There is no dipole correction. Each material's crystal and surface energy, and an insulator's band edges, were calculated once beforehand, and aren't among this design's timed runs.", "check_against_measurements": {"summary": "The work of adhesion was compared with published wetting, mostly read at second hand (Samsonov 1980, Xiao 1996, Nicholas 1998, Frage 2002, and others). Nearly all is of liquid drops, whose works were divided by 0.78, the median ratio of the liquids' measured tensions to the calculated surface energies. Only six pairs on these crystals were scored, too few for a verdict. Changes between Ag, Cu, Co and Ni on TiN were 0.89 J/m² off, against 1.68 for predicting none. The one change of substrate was 2.7 J/m² off, against a single doubtful angle for Co on ZrN, so the least change is supported only for a change of metal. On TiN and TiC, Ag, Cu, Co and Sn came out 0.5 to 1.2 J/m² too high. Pairs that reacted in the laboratory or were disputed were left out, though some are allowed here, such as Co on TiC. The angle was not scored, and the height is unchecked. Those six are all on the rock salt structure. Two that were found later, Cu on Mo₂C and Ag on Ti₂SnC, were missed by 0.1 and 0.2 J/m². The second was calculated to wet fully, so its value is just twice silver's surface energy. The other structures are unchecked, as are films of Sb, Bi and compounds.", "properties": {"work of adhesion": {"bar": "missed, with an error in a change of 1.30 J/m² where at most 0.45 was allowed, on 4 independent changes where 8 were needed", "least_change_taken_as_resolved": "1.5 J/m²"}}}, "caution": "Some of these results are doubtful; see the notes after them.", "work_of_adhesion_J_per_m2": 1.56, "work_to_part_J_per_m2": 1.56, "work_to_part_before_sides_relax_J_per_m2": 2.11, "work_to_part_by_PET_MAD_J_per_m2": 1.09, "contact_angle_degrees": 80, "metal_surface_energy_J_per_m2": 1.32, "ceramic_surface_energy_mean_of_both_faces_J_per_m2": 1.52, "first_layer_above_highest_ceramic_atom_angstrom": 2.48, "first_layer_to_nearest_ceramic_atom": {"Ga–N": {"least_angstrom": 2.39, "mean_angstrom": 2.92}, "Ga–Nb": {"least_angstrom": 2.8, "mean_angstrom": 2.91}}, "area_angstrom2": 96.9, "film_principal_strains": [-0.0129, -0.0195], "angle_as_laid_between_film_shortest_in_plane_bond_and_face_shortest_repeat_degrees": 25.3, "k_mesh": [3, 3, 1], "structure_relaxed_by_PET_MAD": {"cell_angstrom": [[3.113, 9.34, 0.0], [-9.34, 3.113, 0.0], [0.0, 0.0, 29.644]], "elements": ["N", "N", "N", "N", "N", "N", "N", "N", "N", "N", "Nb", "Nb", "Nb", "Nb", "Nb", "Nb", "Nb", "Nb", "Nb", "Nb", "N", "N", "N", "N", "N", "N", "N", "N", "N", "N", "Nb", "Nb", "Nb", "Nb", "Nb", "Nb", "Nb", "Nb", "Nb", "Nb", "N", "N", "N", "N", "N", "N", "N", "N", "N", "N", "Nb", "Nb", "Nb", "Nb", "Nb", "Nb", "Nb", "Nb", "Nb", "Nb", "N", "N", "N", "N", "N", "N", "N", "N", "N", "N", "Nb", "Nb", "Nb", "Nb", "Nb", "Nb", "Nb", "Nb", "Nb", "Nb", "Ga", "Ga", "Ga", "Ga", "Ga", "Ga", "Ga", "Ga", "Ga", "Ga", "Ga", "Ga", "Ga", "Ga", "Ga", "Ga", "Ga", "Ga", "Ga", "Ga", "Ga", "Ga", "Ga", "Ga", "Ga", "Ga", "Ga", "Ga", "Ga", "Ga", "Ga", "Ga", "Ga", "Ga", "Ga", "Ga", "Ga", "Ga", "Ga", "Ga", "Ga", "Ga", "Ga", "Ga", "Ga", "Ga", "Ga", "Ga", "Ga", "Ga", "Ga", "Ga", "Ga", "Ga", "Ga", "Ga", "Ga", "Ga", "Ga", "Ga"], "positions_angstrom": [[-4.687, 4.677, 5.5], [-4.687, 7.791, 5.5], [-4.687, 10.904, 5.5], [-1.573, 4.677, 5.5], [-1.573, 7.791, 5.5], [-4.687, 1.564, 5.5], [-7.8, 4.677, 5.5], [1.54, 4.677, 5.5], [1.54, 7.791, 5.5], [-1.574, 1.564, 5.5], [-6.245, 3.12, 5.794], [-6.245, 6.233, 5.794], [-6.245, 9.346, 5.794], [-3.132, 3.12, 5.794], [-3.132, 6.233, 5.794], [-3.132, 9.346, 5.794], [-0.018, 0.006, 5.794], [-0.018, 3.12, 5.794], [-0.018, 6.233, 5.794], [-0.018, 9.346, 5.794], [-6.227, 3.114, 7.846], [-6.227, 6.227, 7.846], [-6.227, 9.34, 7.846], [-3.113, 3.114, 7.846], [-3.113, 6.227, 7.846], [-3.114, 9.34, 7.846], [-0.0, 0.0, 7.846], [-0.0, 3.114, 7.846], [-0.0, 6.227, 7.846], [-0.0, 9.34, 7.846], [-4.67, 4.67, 7.847], [-4.67, 7.784, 7.847], [-4.67, 10.897, 7.847], [-1.557, 4.67, 7.847], [-1.557, 7.784, 7.847], [-4.67, 1.557, 7.847], [-7.784, 4.67, 7.847], [1.557, 4.67, 7.847], [1.557, 7.784, 7.847], [-1.557, 1.557, 7.847], [-4.764, 4.781, 10.044], [-4.567, 7.691, 10.047], [-4.785, 11.005, 10.048], [-1.478, 4.571, 10.046], [-1.633, 7.887, 10.056], [-4.575, 1.466, 10.064], [-7.703, 4.575, 10.046], [1.449, 4.776, 10.064], [1.62, 7.696, 10.054], [-1.649, 1.671, 10.046], [-6.138, 3.029, 10.149], [-6.328, 6.327, 10.149], [-6.139, 9.258, 10.148], [-3.211, 3.213, 10.192], [-3.011, 6.142, 10.208], [-3.215, 9.439, 10.154], [-0.117, 0.098, 10.205], [0.082, 3.029, 10.195], [-0.122, 6.307, 10.233], [0.107, 9.279, 10.239], [-6.275, 3.132, 12.274], [-6.193, 6.202, 12.278], [-6.242, 9.408, 12.268], [-3.112, 3.089, 12.335], [-3.165, 6.218, 12.34], [-3.12, 9.268, 12.277], [-9.306, 3.118, 12.337], [-0.02, 3.134, 12.337], [0.021, 6.206, 12.385], [-0.038, 9.354, 12.393], [-4.665, 4.529, 12.255], [-4.815, 7.821, 12.242], [-4.548, 10.859, 12.242], [-1.511, 4.709, 12.299], [-1.53, 7.791, 12.295], [-4.736, 1.557, 12.22], [-7.807, 4.814, 12.26], [-7.736, 7.77, 12.218], [1.502, 7.773, 12.295], [-1.622, 1.518, 12.295], [-4.592, 19.519, 15.028], [-8.298, 14.308, 15.053], [-12.832, 13.797, 14.939], [-9.168, 18.672, 14.661], [-13.524, 18.002, 14.958], [-6.412, 12.476, 14.659], [-7.286, 16.848, 15.057], [-11.411, 16.29, 14.955], [-7.879, 20.971, 15.029], [-12.088, 20.481, 14.939], [-6.861, 19.044, 16.542], [-10.622, 14.046, 16.439], [-14.946, 13.441, 16.534], [-11.306, 18.456, 16.512], [-6.227, 14.692, 16.573], [-8.72, 12.113, 16.537], [-9.367, 16.466, 16.573], [-13.626, 15.818, 16.506], [-9.98, 20.824, 16.534], [-4.964, 17.114, 16.443], [-8.051, 12.213, 18.938], [-8.674, 16.572, 18.938], [-13.033, 15.949, 18.938], [-9.297, 20.93, 18.938], [-4.315, 17.194, 18.938], [-3.188, 19.579, 18.938], [-6.924, 14.598, 18.938], [-11.283, 13.975, 18.938], [-7.547, 18.956, 18.938], [-11.906, 18.334, 18.938], [-10.231, 11.901, 20.363], [-10.853, 16.26, 20.363], [-5.872, 12.524, 20.363], [-11.476, 20.619, 20.363], [-6.494, 16.883, 20.363], [-5.368, 19.268, 20.363], [-9.104, 14.286, 20.363], [-13.463, 13.664, 20.363], [-9.726, 18.645, 20.363], [-4.745, 14.909, 20.363], [-4.626, 19.374, 22.72], [-8.363, 14.392, 22.72], [-12.721, 13.77, 22.72], [-8.985, 18.751, 22.72], [-13.344, 18.128, 22.72], [-6.613, 12.418, 22.72], [-7.236, 16.777, 22.72], [-11.594, 16.154, 22.72], [-7.858, 21.136, 22.72], [-12.217, 20.513, 22.72], [-6.806, 19.062, 24.144], [-10.542, 14.081, 24.144], [-14.901, 13.458, 24.144], [-11.165, 18.44, 24.144], [-6.183, 14.704, 24.144], [-8.792, 12.107, 24.144], [-9.415, 16.466, 24.144], [-13.774, 15.843, 24.144], [-10.038, 20.824, 24.144], [-5.056, 17.088, 24.144]]}, "structure_relaxed_by_DFT": {"cell_angstrom": [[3.113, 9.34, 0.0], [-9.34, 3.113, 0.0], [0.0, 0.0, 29.644]], "elements": ["N", "N", "N", "N", "N", "N", "N", "N", "N", "N", "Nb", "Nb", "Nb", "Nb", "Nb", "Nb", "Nb", "Nb", "Nb", "Nb", "N", "N", "N", "N", "N", "N", "N", "N", "N", "N", "Nb", "Nb", "Nb", "Nb", "Nb", "Nb", "Nb", "Nb", "Nb", "Nb", "N", "N", "N", "N", "N", "N", "N", "N", "N", "N", "Nb", "Nb", "Nb", "Nb", "Nb", "Nb", "Nb", "Nb", "Nb", "Nb", "N", "N", "N", "N", "N", "N", "N", "N", "N", "N", "Nb", "Nb", "Nb", "Nb", "Nb", "Nb", "Nb", "Nb", "Nb", "Nb", "Ga", "Ga", "Ga", "Ga", "Ga", "Ga", "Ga", "Ga", "Ga", "Ga", "Ga", "Ga", "Ga", "Ga", "Ga", "Ga", "Ga", "Ga", "Ga", "Ga", "Ga", "Ga", "Ga", "Ga", "Ga", "Ga", "Ga", "Ga", "Ga", "Ga", "Ga", "Ga", "Ga", "Ga", "Ga", "Ga", "Ga", "Ga", "Ga", "Ga", "Ga", "Ga", "Ga", "Ga", "Ga", "Ga", "Ga", "Ga", "Ga", "Ga", "Ga", "Ga", "Ga", "Ga", "Ga", "Ga", "Ga", "Ga", "Ga", "Ga"], "positions_angstrom": [[-4.687, 4.677, 5.5], [-4.687, 7.791, 5.5], [-4.687, 10.904, 5.5], [-1.573, 4.677, 5.5], [-1.573, 7.791, 5.5], [-4.687, 1.564, 5.5], [-7.8, 4.677, 5.5], [1.54, 4.677, 5.5], [1.54, 7.791, 5.5], [-1.574, 1.564, 5.5], [-6.245, 3.12, 5.794], [-6.245, 6.233, 5.794], [-6.245, 9.346, 5.794], [-3.132, 3.12, 5.794], [-3.132, 6.233, 5.794], [-3.132, 9.346, 5.794], [-0.018, 0.006, 5.794], [-0.018, 3.12, 5.794], [-0.018, 6.233, 5.794], [-0.018, 9.346, 5.794], [-6.227, 3.114, 7.846], [-6.227, 6.227, 7.846], [-6.227, 9.34, 7.846], [-3.113, 3.114, 7.846], [-3.113, 6.227, 7.846], [-3.114, 9.34, 7.846], [0.0, 0.0, 7.846], [0.0, 3.114, 7.846], [0.0, 6.227, 7.846], [0.0, 9.34, 7.846], [-4.67, 4.67, 7.847], [-4.67, 7.784, 7.847], [-4.67, 10.897, 7.847], [-1.557, 4.67, 7.847], [-1.557, 7.784, 7.847], [-4.67, 1.557, 7.847], [-7.784, 4.67, 7.847], [1.557, 4.67, 7.847], [1.557, 7.784, 7.847], [-1.557, 1.557, 7.847], [-4.675, 4.82, 10.015], [-4.644, 7.627, 10.024], [-4.702, 11.058, 10.023], [-1.568, 4.536, 10.033], [-1.586, 7.923, 10.044], [-4.67, 1.4, 10.07], [-7.786, 4.526, 10.016], [1.549, 4.832, 10.069], [1.58, 7.649, 10.044], [-1.553, 1.697, 10.034], [-6.073, 3.119, 10.106], [-6.389, 6.228, 10.105], [-6.061, 9.33, 10.116], [-3.262, 3.108, 10.123], [-2.971, 6.208, 10.181], [-3.289, 9.355, 10.114], [-0.151, 0.024, 10.176], [0.138, 3.127, 10.124], [-0.15, 6.243, 10.196], [0.142, 9.33, 10.198], [-6.301, 3.156, 12.243], [-6.158, 6.19, 12.242], [-6.212, 9.442, 12.243], [-3.082, 3.13, 12.287], [-3.128, 6.202, 12.322], [-3.135, 9.245, 12.242], [-9.328, 3.144, 12.318], [-0.038, 3.099, 12.289], [0.03, 6.234, 12.403], [-0.036, 9.338, 12.406], [-4.668, 4.481, 12.215], [-4.824, 7.808, 12.208], [-4.523, 10.882, 12.208], [-1.381, 4.725, 12.246], [-1.503, 7.851, 12.249], [-4.734, 1.556, 12.203], [-7.793, 4.865, 12.215], [-7.726, 7.786, 12.203], [1.5, 7.724, 12.25], [-1.737, 1.5, 12.248], [-4.588, 19.428, 15.002], [-8.328, 14.339, 15.001], [-12.799, 13.784, 14.858], [-9.055, 18.73, 14.689], [-13.488, 18.028, 14.885], [-6.542, 12.416, 14.713], [-7.26, 16.813, 15.002], [-11.436, 16.239, 14.886], [-7.884, 21.058, 15.0], [-12.125, 20.477, 14.858], [-6.808, 19.044, 16.472], [-10.604, 14.09, 16.397], [-14.905, 13.438, 16.459], [-11.28, 18.449, 16.424], [-6.207, 14.666, 16.492], [-8.783, 12.104, 16.474], [-9.379, 16.486, 16.493], [-13.646, 15.816, 16.422], [-10.019, 20.824, 16.459], [-4.982, 17.06, 16.398], [-8.046, 12.206, 18.868], [-8.669, 16.564, 18.868], [-13.028, 15.942, 18.868], [-9.291, 20.923, 18.868], [-4.31, 17.187, 18.868], [-3.183, 19.572, 18.868], [-6.919, 14.59, 18.868], [-11.278, 13.968, 18.868], [-7.542, 18.949, 18.868], [-11.901, 18.326, 18.868], [-10.226, 11.894, 20.293], [-10.848, 16.253, 20.293], [-5.867, 12.517, 20.293], [-11.471, 20.612, 20.293], [-6.489, 16.876, 20.293], [-5.362, 19.261, 20.293], [-9.098, 14.279, 20.293], [-13.457, 13.656, 20.293], [-9.721, 18.638, 20.293], [-4.74, 14.902, 20.293], [-4.621, 19.366, 22.65], [-8.357, 14.385, 22.65], [-12.716, 13.762, 22.65], [-8.98, 18.744, 22.65], [-13.339, 18.121, 22.65], [-6.608, 12.411, 22.65], [-7.23, 16.77, 22.65], [-11.589, 16.147, 22.65], [-7.853, 21.129, 22.65], [-12.212, 20.506, 22.65], [-6.801, 19.055, 24.075], [-10.537, 14.074, 24.075], [-14.896, 13.451, 24.075], [-11.16, 18.432, 24.075], [-6.178, 14.696, 24.075], [-8.787, 12.1, 24.075], [-9.41, 16.458, 24.075], [-13.769, 15.836, 24.075], [-10.033, 20.817, 24.075], [-5.051, 17.081, 24.075]]}, "notes_on_the_results": {"warnings": ["Ga(010) is a costly face of α-Ga (1.32 J/m², against 0.75 for (100) by the same method), so it overstates how strongly gallium can hold."]}, "run_times": ["search of a film's placings with PET-MAD (140 atoms): 79 s on 16 vCPUs (Intel Xeon).", "r²SCAN+rVV10 relaxation of a slab, 5 runs (60 to 140 atoms): 43 to 1,039 s each on 16 vCPUs (AMD EPYC, Intel Xeon)."]}